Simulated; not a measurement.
{"formula": "C8H10O3", "space_group": "P2_1", "property": "spin–orbit splittings at the band edges", "method": {"name": "r²SCAN with spin–orbit coupling", "program": "dft", "known_error": "In our tests on 11 semiconductors with no atom heavier than tellurium, r²SCAN's split-off energies were typically 5% under the measured ones (in Carrier and Wei, arXiv:cond-mat/0403409), while its gaps are usually too narrow, and its spin splittings have had only one test against measurement (Sakano et al., arXiv:1205.3005)."}, "notes": ["The bands, and so the gap, were made self-consistent with spin–orbit coupling, with no atom moved.", "Coordinates of k are in the reciprocal axes of the conventional cell.", "The remaining notes are on the crystal's structure and ground state.", "In a crystal of molecules, the gap in r²SCAN+rVV10 was typically 35 to 45% narrower than by G₀W₀ in our tests."], "values": {"r²SCAN_gap_without_the_coupling_eV": 2.49, "r²SCAN_gap_with_the_coupling_eV": 2.49, "valence_top_at": "zone-boundary point k = (0.5, 0, 0.5)", "conduction_bottom_at": "Γ", "valence_spin_splitting_meV": 0, "valence_spin_splitting_coefficient_α_eV_Å": "under 0.05", "conduction_spin_splitting_meV": 0, "conduction_spin_splitting_coefficient_α_eV_Å": "under 0.05"}, "structure": {"cell": {"a": 4.455, "b": 6.734, "c": 11.897, "beta": 89.07}, "sites": [["C", "2a", 0.016, 0, 0.2824], ["C", "2a", 0.1118, 0.0288, 0.3896], ["C", "2a", 0.152, 0.8115, 0.2323], ["C", "2a", 0.1761, 0.6362, 0.7743], ["C", "2a", 0.2365, 0.635, 0.8848], ["C", "2a", 0.2644, 0.7019, 0.3367], ["C", "2a", 0.2899, 0.8644, 0.4251], ["C", "2a", 0.4249, 0.7871, 0.9393], ["H", "2a", 0.068, 0.1595, 0.4398], ["H", "2a", 0.0826, 0.6022, 0.3653], ["H", "2a", 0.1397, 0.5205, 0.9385], ["H", "2a", 0.2011, 0.1511, 0.7895], ["H", "2a", 0.2749, 0.7524, 0.7222], ["H", "2a", 0.282, 0.8801, 0.9936], ["H", "2a", 0.3483, 0.8537, 0.1809], ["H", "2a", 0.4096, 0.2199, 0.0053], ["H", "2a", 0.4422, 0.0071, 0.6152], ["H", "2a", 0.4603, 0.3824, 0.1219], ["O", "2a", 0.0352, 0.1985, 0.8373], ["O", "2a", 0.4366, 0.8443, 0.5117], ["O", "2a", 0.4701, 0.0938, 0.682]], "relaxed_in": "r²SCAN+rVV10", "starting_structure": "a measured one from the Crystallography Open Database"}, "ground_state": {"method": "r²SCAN+rVV10", "program": "dft", "energy_above_hull_meV_per_atom": 221, "magnetic_order": "none"}, "notes_on_the_results": {"notes": ["Without the coupling, neither edge is a threefold level that lies clear of the other bands, so no split-off energy is given.", "Spins at the valence edge: the band's two branches lie within 1 meV of each other. Near the zone-boundary point k = (0.5, 0, 0.5) they have no splitting that is linear in k, or one with a coefficient under 0.05 eV Å. The fit gives about 0.010, which is too small to be resolved here.", "Spins at the conduction edge: the band's two branches lie within 1 meV of each other. Near Γ they have no splitting that is linear in k, or one with a coefficient under 0.05 eV Å.", "The remaining notes are on the crystal's structure and ground state.", "Its volume ends 7% smaller than in the measured structure from which it began. The calculation leaves out thermal and zero-point expansion."]}, "run_times": {"this_property": ["r²SCAN single point (42 atoms, 30 k-points): 12 s on 4 vCPUs (AMD EPYC).", "r²SCAN single point (42 atoms, 112 k-points): 10 s on 16 vCPUs (AMD EPYC).", "r²SCAN single point with band energies, 3 runs (42 atoms, 30 k-points): from 8 s (bands at 20 k-points) to 32 s (bands at 85 k-points) on 16 vCPUs, summing to 48 s.", "r²SCAN+SOC single point with band energies (42 atoms, 30 k-points, with a search for the band edges over many further k-points): 55 s on 16 vCPUs (AMD EPYC).", "Together these used 31 vCPU-minutes."]}}